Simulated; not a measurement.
{"formula": "BaFe2CmO5", "space_group": "P4/mmm", "property": "band gap", "method": {"name": "HSE06, without phonons or spin–orbit coupling, but for the values that name the coupling", "program": "dft", "known_error": "We have no test on such magnets, and in our tests on four magnetic dioxides of actinides HSE06 missed the measured gap by 0.3 eV on average."}, "notes": ["Whether the gap is direct is judged in the zone of the magnetic cell, which is twice as large as the crystal's primitive cell and folds its bands.", "That is with the moments along c, and is only an estimate, since a magnet's band edges may be other states in the two methods.", "The remaining notes are on the crystal's structure and ground state.", "Nearly all the compounds of Cm from which the hull is built are copies of like elements' compounds, so a missing competing phase is likelier than usual.", "r²SCAN+U can choose the wrong magnetic order, or give one to a crystal that really has none."], "caution": "The crystal's structure or ground state is in some doubt; see the notes after the results.", "values": {"band_gap_eV": 1.49, "gap_type": "indirect", "least_direct_gap_eV": 1.55, "band_gap_with_spin_orbit_eV": 1.48, "sizes_of_the_largest_moments_within_atomic_spheres_μB": {"Cm": 6.55, "Fe": 3.76}}, "structure": {"cell": {"a": 3.969, "c": 7.553}, "sites": [["Ba", "1a", 0, 0, 0], ["Fe", "2h", 0.5, 0.5, 0.2664], ["Cm", "1b", 0, 0, 0.5], ["O", "1c", 0.5, 0.5, 0], ["O", "4i", 0, 0.5, 0.303]], "relaxed_in": "r²SCAN+U (U = 2.5 eV on Fe)", "starting_structure": "a calculated one, made by putting other elements into a structure from the Materials Project or the Crystallography Open Database, with its cell estimated from like compounds, by learned potentials and a fit to DFT's volumes"}, "ground_state": {"method": "r²SCAN+U", "program": "dft", "energy_above_hull_meV_per_atom": 17, "band_gap_eV": 0.88, "band_gap_with_spin_orbit_eV": 0.87, "magnetic_order": "antiferromagnetic"}, "notes_on_the_results": {"notes": ["The gap with spin–orbit coupling is HSE06's, less the 0.01 eV that the coupling takes from the gap in r²SCAN+U on this structure.", "The remaining notes are on the crystal's structure and ground state.", "The crystal lies 17 meV per atom above another structure of this formula, one built by analogy with a form of BaNdFe₂O₅, in space group Pmma.", "The lowest calculated mixture of competing phases rests on the fitted energy of Fe, with which that metal's compounds are usually off by 0.1 eV for each of its atoms, and seldom by over 0.3. Alloys and other metal-rich compounds of Fe are left out in r²SCAN+U, and one of them might lower the mixture."]}, "run_times": {"this_property": ["HSE06 single point with band energies (18 atoms, 32 k-points, bands at 6 k-points, spin-polarised): 4.6 min on 16 vCPUs (Intel Xeon)."]}}